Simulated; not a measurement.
{"formula": "Ga4SnSe7", "space_group": "Pc", "property": "relaxed structure and ground state", "method": {"name": "PBE+D3", "program": "dft", "in_general": "The crystal is relaxed with density functional theory in a plane-wave PAW code, using PBE+D3, with spin. That is PBE, a GGA functional, with the D3(BJ) correction for dispersion forces. DFT starts from a learned potential's guess (PET-MAD or PET-OMat) where that lies near the starting structure, and from the starting structure too where the guess goes far. A few collinear magnetic orders are tried wherever a moment survives, and the relaxation keeps the starting symmetry unless such an order lowers it. All this is at 0 K, for perfectly ordered crystals, without zero-point energy, spin–orbit coupling or a Hubbard U."}, "caution": "Some of these results are doubtful; see the notes after them.", "values": {"volume_Å3_per_atom": 26.38, "density_g_per_cm3": 4.99, "formation_energy_eV_per_atom": -0.554, "band_gap_eV": 1.75, "least_direct_gap_eV": 1.75, "magnetic_order": "none"}, "structure": {"cell": {"a": 7.605, "b": 6.666, "c": 13.04, "beta": 106.72}, "sites": [["Ga", "2a", 0, 0.0625, 0], ["Ga", "2a", 0.2509, 0.4237, 0.5077], ["Ga", "2a", 0.3735, 0.2474, 0.2421], ["Ga", "2a", 0.5037, 0.0733, 0.0017], ["Sn", "2a", 0.8421, 0.3808, 0.193], ["Se", "2a", 0.0891, 0.0613, 0.1954], ["Se", "2a", 0.2104, 0.2438, 0.9196], ["Se", "2a", 0.3863, 0.4096, 0.6958], ["Se", "2a", 0.4918, 0.2712, 0.4392], ["Se", "2a", 0.6129, 0.0514, 0.1967], ["Se", "2a", 0.7281, 0.2717, 0.9499], ["Se", "2a", 0.9511, 0.2793, 0.4383]], "relaxed_in": "PBE+D3", "starting_structure": "a measured one from the Crystallography Open Database", "before_relaxation": {"space_group": "Pc", "cell": {"a": 7.577, "b": 6.666, "c": 13.023, "beta": 106.68}, "sites": [["Ga", "2a", 0, 0.0616, 0], ["Ga", "2a", 0.2491, 0.4235, 0.5075], ["Ga", "2a", 0.3723, 0.2482, 0.2421], ["Ga", "2a", 0.5039, 0.0732, 0.0023], ["Sn", "2a", 0.8464, 0.3718, 0.1912], ["Se", "2a", 0.09, 0.0601, 0.1941], ["Se", "2a", 0.2121, 0.2449, 0.9241], ["Se", "2a", 0.3688, 0.412, 0.6948], ["Se", "2a", 0.4854, 0.2689, 0.439], ["Se", "2a", 0.6092, 0.056, 0.1958], ["Se", "2a", 0.7288, 0.2666, 0.9505], ["Se", "2a", 0.9546, 0.2755, 0.4351]]}}, "measured": ["Measured at an unlisted temperature: a = 7.577 Å, b = 6.666 Å, c = 13.023 Å and β = 106.68° (Luo et al., Chemistry of Materials, 2014; COD 4001921). The relaxed volume is 0.5% larger. In the measured cell, the relaxed fractional coordinates put every atom within 0.12 Å of its measured place."], "notes_on_the_results": {"notes": ["Relaxed Ga₄SnSe₇: space group Pc, 24 atoms in the primitive cell, 26.38 Å³ per atom, 4.99 g/cm³", "Neighbours: Ga1, Ga2, Ga3 and Ga4 have 4 Se at 2.37 to 2.48 Å [GaSe₄ tetrahedron, angles 100 to 122°]. Sn has 4 Se at 2.81 to 3.14 Å [SnSe₄, all to one side, with angles of 78, 80, 81 and 154°; 1 more Se at 3.75 Å]. Se1, Se5, Se6 and Se7 have 2 Ga at 2.40 to 2.45 Å (100 to 103° apart) and 1 Sn at 2.81 to 3.14 Å. Se2 and Se4 have 3 Ga at 2.43 to 2.48 Å. Se3 has 2 Ga at 2.37 Å (101° apart). The shortest Ga–Sn distance is 3.65 Å and Ga–Ga 3.66 Å.", "Formation energy: −0.554 eV per atom, from α-Ga (space group Cmce), white Sn (space group I4_1/amd; PBE+D3 puts this form 49 meV per atom lower than grey Sn) and trigonal Se (space group P3_121).", "D3's coefficients for Sn aren't steady in this crystal. As its lengths go from 85% to 102%, their change moves D3's energy by 9.0 meV per atom, by the program s-dftd3. In our tests of HSE06+D3, crystals in which it moved by over 8 meV per atom typically came out 2% larger in volume than in r²SCAN+rVV10, and others 3% smaller. So this cell and its energy may be false.", "Magnetism: no moments survive from a start with parallel spins.", "Band gap (PBE+D3): 1.75 eV, direct, at Γ. The valence bands are as high at the zone-boundary point k = (0.5, 0, 0), to within 0.01 eV. Here k is in the reciprocal axes of the conventional cell."], "on_the_method": {"caveats": ["D3's coefficients for Sn aren't steady in this crystal. As its lengths go from 85% to 102%, their change moves D3's energy by 9.0 meV per atom, by the program s-dftd3. In our tests of HSE06+D3, crystals in which it moved by over 8 meV per atom typically came out 2% larger in volume than in r²SCAN+rVV10, and others 3% smaller. So this cell and its energy may be false.", "D3's coefficients change steeply with this crystal's size, which may have given it a false cell, energy, modulus or magnetic order."]}}, "run_times": {"this_calculation": ["The learned potential PET-MAD, first guess at the structure, which DFT may not use (24 atoms): 11 s on 4 vCPUs (AMD EPYC).", "PBE+D3 single point (24 atoms, 18 k-points, spin-polarised): 39 s on 4 vCPUs (AMD EPYC).", "PBE+D3 single point (24 atoms, 72 k-points): 17 s on 16 vCPUs (AMD EPYC).", "PBE+D3 relaxation (24 atoms, 18 k-points, 8 steps): 22 s on 16 vCPUs (AMD EPYC).", "PBE+D3 single point with band energies, 2 runs (24 atoms, 18 k-points): 15 s (bands at 25 k-points) and 67 s (bands at 55 k-points) on 16 vCPUs (AMD EPYC).", "PBE+D3 single point with band energies (24 atoms, 18 k-points, bands at 10 k-points): 25 s on 4 vCPUs (AMD EPYC).", "s-dftd3, D3 dispersion energies at several volumes (24 atoms): 1 s on 4 vCPUs (AMD EPYC).", "Together these used 37 vCPU-minutes."]}}